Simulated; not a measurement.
{"formula": "Rb3CuBr5", "space_group": "I422", "property": "magnetic ground state among collinear orders", "method": {"name": "r²SCAN+U+rVV10 (U = 3 eV on Cu)", "program": "dft", "known_error": "It can choose the wrong order, or give one to a crystal that really has none, and on three antiferromagnets of divalent Cu in our tests, r²SCAN with a U made the strongest coupling 1.3 to 1.9 times the measured one. Its competing phases and elements may have used any of our builds. Put on one zero, their energies agreed within 0.13 meV per atom in nine of ten, but about one magnetic run in fifty ended in another state."}, "notes": ["The moments are spins alone, and a site's is that within a sphere whose radius is about 0.4 of its atom's shortest bond.", "A label such as Br2 counts that element's sites, in the structure's order.", "In our tests on five chlorides and bromides, the gap in r²SCAN with a U was up to 1.5 eV too narrow.", "With a U, an order of the d orbitals can distort a crystal far more than it really does."], "caution": "Some of these results are doubtful; see the notes after them.", "structure": {"cell": {"a": 8.967, "c": 15.125}, "sites": [["Rb", "2a", 0, 0, 0], ["Rb", "2b", 0, 0, 0.5], ["Rb", "8j", 0.1587, 0.6587, 0.25], ["Cu", "4c", 0, 0.5, 0], ["Br", "4e", 0, 0, 0.2706], ["Br", "16k", 0.1277, 0.3391, 0.0994]], "relaxed_in": "r²SCAN+U+rVV10 (U = 3 eV on Cu)", "starting_structure": "a calculated one from the Alexandria database"}, "values": {"magnetic_order": "ferromagnetic", "kind_of_order_is_decided_in_this_method": false, "net_moment_μB_per_formula_unit": 1.0, "magnetisation_T": 0.038, "site_moments_μB": {"Cu": 0.51, "Br2": 0.07}, "list_of_orders": [{"order": "parallel spins", "energy_meV_per_magnetic_atom": 0}, {"order": "spins opposed in half of the Cu–Cu pairs at 6.34 Å and all at 7.56 Å", "energy_meV_per_magnetic_atom": 0.2}, {"order": "spins opposed in none of the Cu–Cu pairs at 6.34 Å and all at 7.56 Å", "energy_meV_per_magnetic_atom": 0.2}, {"order": "spins opposed in half of the Cu–Cu pairs at 6.34 Å and none at 7.56 Å", "energy_meV_per_magnetic_atom": 0.2}, {"order": "spins opposed in all of the Cu–Cu pairs at 6.34 Å and none at 7.56 Å", "energy_meV_per_magnetic_atom": 0.5}]}, "ground_state": {"method": "r²SCAN+U+rVV10", "program": "dft", "energy_above_hull_meV_per_atom": 9}, "notes_on_the_results": {"notes": ["By their coarse meshes of k-points, the list's energies can be several meV off.", "The lowest orders that were compared lie within 1 meV per magnetic atom of each other, so in this method the crystal would order only below about 10 K, if at all, unless other pairs of spins couple more strongly.", "The crystal's relaxation began in space group I4/mcm with 18 atoms in the primitive cell, and didn't keep that symmetry.", "The magnetic order is undecided, since the lowest states are too close to rank with confidence. One of them has opposed spins and no net moment, and the values are for another.", "This is the lowest state found from eight collinear starts. The list's distances and energies, per Cu, are from rougher runs with fewer k-points, on the structure relaxed from parallel spins. With the full k-points, and relaxed only where that promised a gain, the best other state lies 0.2 meV per Cu higher. The list leaves out further states, from +0.3 up.", "The electrons with a U may settle in several states, and this is the lowest that a search found in this cell. The orbitals with a U have less symmetry than the starting structure, and the atoms were free to follow. A run that starts from free atoms' orbitals, with high parallel spins, ends instead in a metal. That lies 17 meV per atom above the lowest state that a search of the orbitals finds, with both on a starting guess that a learned potential had relaxed and DFT hadn't."]}}